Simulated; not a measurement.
{"formula": "MgRhF6", "space_group": "P312", "property": "magnetic ground state among collinear orders", "method": {"name": "r²SCAN", "program": "dft", "known_error": "On insulators without a U in our tests, it told rightly whether a magnet has a net moment or is an antiferromagnet in 124 of 135, missed measured ordered moments by 0.4 μB on average, and gave an order to 9 of 22 that really have none. Its competing phases and elements may have used any of our builds. Put on one zero, their energies agreed within 0.13 meV per atom in nine of ten, but about one magnetic run in fifty ended in another state."}, "notes": ["The moments are spins alone, and a site's is that within a sphere whose radius is about 0.4 of its atom's shortest bond. That holds only a third to three quarters of a 4d or 5d ion's spin."], "caution": "Some of these results are doubtful; see the notes after them.", "values": {"magnetic_order": "antiferromagnetic", "kind_of_order_is_decided_in_this_method": true, "net_moment_μB_per_formula_unit": 0.0, "site_moments_μB": {"Rh": [0.57, -0.57], "F": [0.04, -0.04]}, "list_of_orders": [{"order": "the ground state's order (spins opposed in all of the Rh–Rh pairs at 4.61 Å and none at 4.83 Å)", "energy_meV_per_magnetic_atom": -7.0}, {"order": "spins opposed in all of the Rh–Rh pairs at 4.61 Å and 2/3 at 4.83 Å", "energy_meV_per_magnetic_atom": -6.8}, {"order": "spins opposed in half of the Rh–Rh pairs at 4.61 Å and 2/3 at 4.83 Å", "energy_meV_per_magnetic_atom": -3.4}, {"order": "parallel spins", "energy_meV_per_magnetic_atom": 0}]}, "structure": {"cell": {"a": 4.826, "c": 4.605}, "sites": [["Mg", "1a", 0, 0, 0], ["Rh", "1d", "1/3", "2/3", 0.5], ["F", "6l", 0.0154, 0.344, 0.2537]], "relaxed_in": "r²SCAN", "starting_structure": "a calculated one from the Alexandria database"}, "ground_state": {"method": "r²SCAN", "program": "dft", "energy_above_hull_meV_per_atom": 15}, "notes_on_the_results": {"notes": ["By their coarse meshes of k-points, the list's energies can be several meV off.", "The crystal lies 15 meV per atom above another structure of this formula, one from the Materials Project in space group R-3.", "Spins are opposed in all of the Rh–Rh pairs at 4.61 Å and in none at 4.83 Å. The spins form alternating (001) layers, 4.6 Å apart.", "This is the lowest state found from seven collinear starts. The list's distances and energies, per Rh, are from rougher runs with fewer k-points, on the structure relaxed from parallel spins. With the full k-points, and relaxed only where that promised a gain, this state lies 7.0 meV per Rh below parallel spins. Relaxing this order promised next to no gain, so its structure is the one to which the parallel start relaxed. The list leaves out further states, from +0.2 up.", "Without a U, the gap in r²SCAN of a compound with moments on an open d shell can be several times too narrow.", "The ground state leaves out spin–orbit coupling, which is strong on Rh, and can change or remove the moments, and with them the order and any gap."]}}